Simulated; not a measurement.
{"fragment": "acac", "formula": "C5H7O2", "abbreviations": {"acac": "acetylacetonate, C5H7O2"}, "face": "NiSi(111)", "about": "Part of a network of reactions for the thermal atomic layer deposition of NiSi on itself. The slab was cut from the crystal at rev-vdW-DF2's lattice (a = 5.156, b = 3.364, c = 5.600 Å), and is 8.2 Å thick, with its lowest 57% of atoms held and Ni and Si outermost. In rev-vdW-DF2 it had the lowest surface energy, by only 1 to 3%, of 39 endings of 9 low-index faces that aren't polar, each in its smallest cell, at chemical potentials midway between those of the film's equilibria with its two neighbouring solids. In rev-vdW-DF2's tests of this slab with Cl, CO and an adatom, a finer k-mesh than the energies' moved an energy of adsorption by up to 0.01 eV (0.8%), a wider cell (where the site was the same) by 0.009 eV (0.7%), and more held layers by 0.03 eV (2.3%), where the percentages are of those energies' mean size.", "method": "Plane-wave PAW DFT. rev-vdW-DF2 made the structures and vibrations, from starts that learned potentials proposed, and r²SCAN+rVV10, optB88-vdW and RPBE are single points on those structures. optB88-vdW is close kin to rev-vdW-DF2, so their agreement shows little, and RPBE has no dispersion, so it binds large fragments too weakly. A star marks what is adsorbed. Each fragment is alone in its cell on a clean face, where a film that grows is crowded and rough. Energies are electronic, with no zero-point energy unless they say so. The slab is Ni42Si48, with its lowest 51 atoms held, in a cell of 1.16 nm² by 25 Å, with a dipole correction. Its k-mesh is 2×2 shifted for structures and 3×3 shifted for energies, which are extrapolated from a Gaussian smearing of 0.2 eV. Each energy had a search for lower electronic states. rev-vdW-DF2's also tested for a magnet, and the other methods have spin only where it found one. Free molecules and solids were relaxed in rev-vdW-DF2 too, in cells and meshes of their own, and each method has one cutoff for them and the slab. Atoms count as bonded within 1.22 times the sum of their covalent radii plus 0.1 Å, and hollows of different stacking aren't told apart. Wavenumbers are with the slab held still, so by the reduced mass the stretch of a bond to one of its atoms is too low, by up to about half where that atom is much the lighter.", "search": "The learned potential PET-MAD relaxed 112 starts, which were made by docking it at random sites. It then tried 96 changes to the lowest. Another learned potential relaxed 144 more starts. DFT relaxed 5 of the proposed structures.", "known_errors": ["Against 9 binding energies of H, O and small molecules on Ru, Rh and Ir, derived from measurements, the mean absolute error was 0.33 eV (29% of the mean size) in rev-vdW-DF2, 0.49 (43%) in r²SCAN+rVV10, 0.33 (29%) in optB88-vdW and 0.29 (25%) in RPBE. In rev-vdW-DF2, all of them were too strong. RPBE's error is mostly that of NH₃ and two alkanes, which it binds too weakly or not at all. In rev-vdW-DF2, 7 differences between them of over 0.2 eV (0.61 on average) were 25% off, and 100% had the right sign. So rev-vdW-DF2 missed our pass mark (0.2 eV and 25%, with differences under 50% off and 85% right in sign). Trends between faces are barely tested. No measured case had a halogen, a precursor or a large ligand, or was on Mo or a compound.", "A random 75 early fragments were searched again, about three times as hard and from another seed. In rev-vdW-DF2 that found a state over 0.1 eV lower (3% of a mean formation energy) in 6 of them, by at most 0.8 eV. The larger ones among them had had about 50 to 65 starts on PET-MAD, where later ones have 112."], "first_starts_that_became_something_else_on_PET-MAD": {"cyclo[C(CH3)(O)C(CH3)(O)CH]*": 1}, "formation_energy_eV": {"reaction": "5 CH4(g) + 2 H2O(g) → acac* + 8.5 H2(g)", "rev-vdW-DF2": 3.07, "r²SCAN+rVV10": 3.43, "optB88-vdW": 2.89, "RPBE": 5.37, "range": "2.48 eV, 67% of their mean size (0.54 eV without RPBE)", "signs": "agree"}, "in_rev-vdW-DF2": {"bonded": "O to 1 Si (×2); C to 1 Si", "bonds_to_the_slab_Å": {"O6–Si(s)": [1.7], "C9–Si(s)": [1.95], "O14–Si(s)": [1.69]}, "own_bonds_Å": {"C1–C5": 1.5, "C5–O6": 1.38, "C5–C7": 1.38, "C7–C9": 1.52, "C9–C10": 1.52, "C9–O14": 1.44}, "bader_charge_e": -2.09, "bader_charges_e": {"C1": 0.04, "C5": 0.48, "O6": -1.32, "C7": -0.1, "C9": -0.08, "C10": 0.03, "O14": -1.29}, "work_function_eV": {"clean": 4.92, "with_it": 4.42}, "largest_move_of_a_slab_atom_Å": 0.33, "poses_and_their_eV_above_it_on_the_structures_mesh": [["O to 1 Si (×2); C to 1 Si", 0.0], ["O to 1 Si (×2); C to 1 Si", 0.18], ["C to 1 Si (×2); O to 1 Si (×2)", 0.23], ["O to 1 Si (×2); C to 1 Si (×2)", 0.26]], "structure_Å": "C1 0.00 0.00 2.91; H2 -0.22 0.55 3.85; H3 0.38 -1.00 3.16; H4 0.78 0.57 2.38; C5 -1.25 -0.06 2.10; O6 -1.69 1.17 1.65; C7 -2.02 -1.20 1.96; H8 -1.61 -2.10 2.42; C9 -3.46 -1.34 1.51; C10 -4.22 -2.28 2.43; H11 -4.28 -1.86 3.44; H12 -3.73 -3.27 2.48; H13 -5.25 -2.42 2.06; O14 -4.16 -0.09 1.44; Si(s) -1.52 1.15 -0.04; Si(s) -3.04 -1.97 -0.29; Si(s) -4.73 0.37 -0.09"}, "run_times": ["a search for a fragment's poses with the learned potential PET-MAD (104 atoms): 745 s on 16 vCPUs (AMD EPYC).", "relaxations with a learned potential, and not DFT (104 atoms): 39 s on one shared H100.", "rev-vdW-DF2 relaxation of a slab, 6 runs (90 to 104 atoms): 40 to 302 s each on 16 vCPUs (AMD EPYC, Intel Xeon).", "rev-vdW-DF2 single point on a slab, with a search for lower electronic states, 3 runs (90 to 104 atoms): 27 to 383 s each on 16 vCPUs (AMD EPYC).", "r²SCAN+rVV10 single point on a slab, with a search for lower electronic states, 2 runs (90 to 104 atoms): 126 to 192 s each on 16 vCPUs (AMD EPYC).", "optB88-vdW single point on a slab, with a search for lower electronic states, 2 runs (90 to 104 atoms): 44 to 78 s each on 16 vCPUs (AMD EPYC).", "RPBE single point on a slab, with a search for lower electronic states, 2 runs (90 to 104 atoms): 29 to 60 s each on 16 vCPUs (AMD EPYC).", "rev-vdW-DF2 force constants of an adsorbate by finite differences in the DFT code, 3 runs (104 atoms): 341 to 836 s each on 16 vCPUs (AMD EPYC)."]}